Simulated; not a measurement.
{"formula": "Yb(OH)2Cl", "space_group": "P2_1/m", "property": "band gap", "method": {"name": "HSE06, without phonons or spin–orbit coupling", "program": "dft", "known_error": "We have no test on such magnets, and in our tests on 44 magnetic insulators of 3d metals HSE06 missed the measured gap by 0.7 eV on average."}, "notes": ["Spin–orbit coupling, which is left out, splits a partly filled f shell, and may change this gap markedly.", "Coordinates of k are in the reciprocal axes of the conventional cell.", "The remaining notes are on the crystal's structure and ground state.", "r²SCAN binds trivalent Yb too weakly, by about 0.6 eV for each Yb atom beyond its usual error, and divalent YbCl₂ by 0.4, in our tests against measurement. It also puts Yb's filled 4f levels too high, which narrows the gap of a compound of divalent Yb or closes it.", "r²SCAN+rVV10 can choose the wrong magnetic order, or give one to a crystal that really has none."], "structure": {"cell": {"a": 6.097, "b": 3.532, "c": 6.545, "beta": 105.83}, "sites": [["Yb", "2e", 0.2162, 0.25, 0.3903], ["O", "2e", 0.0492, 0.25, 0.6628], ["O", "2e", 0.6062, 0.25, 0.4104], ["H", "2e", 0.1424, 0.25, 0.8087], ["H", "2e", 0.6257, 0.25, 0.2683], ["Cl", "2e", 0.7269, 0.25, 0.925]], "relaxed_in": "r²SCAN+rVV10", "starting_structure": "a measured one from the Crystallography Open Database"}, "values": {"band_gap_eV": 4.02, "gap_type": "indirect, but nearly direct", "valence_top_at": "Γ", "conduction_bottom_at": "zone-boundary point k = (0.5, 0.5, −0.5)", "least_direct_gap_eV": 4.04, "least_direct_gap_at": "Γ", "band_gap_with_spin_orbit_eV": null}, "ground_state": {"method": "r²SCAN+rVV10", "program": "dft", "energy_above_hull_meV_per_atom": 0, "band_gap_eV": 0.71, "band_gap_with_spin_orbit_eV": 0.74, "magnetic_order": "antiferromagnetic"}, "notes_on_the_results": {"notes": ["HSE06 with spin–orbit coupling isn't set up here for magnets. The change that the coupling makes in r²SCAN+rVV10 would leave a gap of 4.05 eV, but what it does to this partly filled shell there needn't hold in HSE06."]}, "run_times": {"this_property": ["HSE06 single point with band energies (12 atoms, 50 k-points, bands at 6 k-points, spin-polarised): 3.9 min on 16 vCPUs (AMD EPYC)."]}}